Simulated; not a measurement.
{"formula": "RbKRuO4", "space_group": "P2_1/m", "property": "refractive index and optical absorption", "method": {"name": "r²SCAN by independent particles, moved to HSE06's gap, without excitons, local fields, phonons or spin–orbit coupling", "program": "dft", "known_error": "We have no test on magnets, and in our tests on 54 other crystals with direct gaps over 1.2 eV, it missed the refractive index measured below the gap by 3% on average."}, "notes": ["In a magnet one shift for all transitions is crude, and those within an ion's own shell, which colour many such crystals, are missing.", "The onsets share the error of HSE06's gap. In our one test on a magnet of a 4d or 5d metal HSE06's gap was about 2 eV wider than the measured one, and in 44 magnetic insulators of 3d metals it missed by 0.7 eV on average.", "The remaining notes are on the crystal's structure and ground state.", "r²SCAN can choose the wrong magnetic order, or give one to a crystal that really has none."], "caution": "The crystal's structure or ground state is in some doubt; see the notes after the results.", "values": {"refractive_index_at_long_wavelengths": 1.79, "electronic_permittivity": 3.21, "refractive_index_at_589_nm": 1.86, "refractive_index_at_589_nm_by_polarisation": {"at 6° from b": 1.83, "at 4° from c": 1.86, "nearly perpendicular to the bc plane": 1.88}, "birefringence_at_long_wavelengths": 0.047, "birefringence_at_589_nm": 0.047, "abbe_number": null, "onset_of_direct_absorption_at_1_per_μm_eV": 2.74, "onset_above_band_gap_eV": 0.06, "onset_of_direct_absorption_at_10_per_μm_eV": 3.71, "direct_absorption_at_589_nm_per_μm": 0, "efficiency_of_an_ideal_solar_cell_0.5_μm_thick_by_direct_absorption_percent": 4.9}, "structure": {"cell": {"a": 6.389, "b": 6.234, "c": 7.615, "beta": 109.21}, "sites": [["Rb", "2e", 0.2016, 0.25, 0.4351], ["K", "2e", 0.3077, 0.25, 0.9605], ["Ru", "2e", 0.7503, 0.25, 0.8081], ["O", "2e", 0.9066, 0.25, 0.0473], ["O", "2e", 0.9224, 0.25, 0.6673], ["O", "4f", 0.4342, 0.5274, 0.2421]], "relaxed_in": "r²SCAN", "starting_structure": "a calculated one from the Alexandria database"}, "ground_state": {"method": "r²SCAN", "program": "dft", "energy_above_hull_meV_per_atom": 40, "magnetic_order": "antiferromagnetic"}, "notes_on_the_results": {"notes": ["Every transition is moved up by 1.33 eV, which makes the least direct gap 2.69 eV, as in HSE06. That is also its band gap.", "The transition across r²SCAN's least direct gap is forbidden or nearly so: its Kane energy 2|p|²/m is under 0.01 eV. No transition at that point up to 3.0 eV higher has a mean Kane energy of 1 eV.", "The polarisations' onsets lie close together: their spread, from where one reaches 1 per μm to where all do, is 0.02 eV.", "Up to 10 eV, the mean ε₂, smoothed by 0.1 eV, has 7 peaks, of which the lowest in energy and the most prominent are 0.39 at 2.9 eV, 4.9 at 5.0 eV, 4.7 at 7.3 eV and 4.7 at 8.1 eV.", "The mean index rises by 0.0698 from 656 to 486 nm, for an Abbe number of 12.3, which doesn't count, since the crystal absorbs at or near those wavelengths.", "Sunlight (AM1.5G) offers 4.1 mA/cm² above the band gap of 2.69 eV, of which a film 500 nm thick on a mirror, with no reflection at its front, absorbs 2.3. With only the radiative loss of a perfect absorber with that gap, a film's efficiency would be 4.9%.", "The remaining notes are on the crystal's structure and ground state.", "Without a U, the gap in r²SCAN of a compound with moments on an open d shell can be several times too narrow.", "The ground state leaves out spin–orbit coupling, which is strong on Ru, and can change or remove the moments, and with them the order and any gap."]}, "run_times": {"this_property": ["HSE06 single point with band energies (28 atoms, 12 k-points, bands at 4 k-points, spin-polarised): 33 s on 32 vCPUs (Intel Xeon).", "r²SCAN single point with independent-particle optics (28 atoms, 75 k-points, 245 bands, k·p interpolation between the k-points, spin-polarised): 69 s on 16 vCPUs (AMD EPYC).", "r²SCAN single point with independent-particle optics (28 atoms, 75 k-points, 1 k-point for the optics, 60 empty bands, spin-polarised): 24 s on 16 vCPUs (AMD EPYC).", "Together these used 42 vCPU-minutes."]}}